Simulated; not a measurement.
{"formula": "Mg3UN4", "space_group": "I4/mmm", "property": "electric field gradients and quadrupole couplings", "method": {"name": "r²SCAN", "program": "dft", "known_error": "In our tests on 74 crystals, 83 quadrupole couplings of various elements lay typically 10% from the measured ones, and within 25% four times in five, though small ones can be far off."}, "notes": ["The gradients are for atoms at rest. Vzz is the tensor's principal value of largest size. A coupling is the size of eQVzz/h, for the isotope's tabulated quadrupole moment Q (Stone, IAEA, INDC(NDS)-0833, 2021). A site's number counts its element's sites in the structure's order. The gradients are calculated with harder PAW data than usual, which can change the gradients at elements other than U by about a tenth.", "Spin–orbit coupling is left out, which can move the gradients at and beside U. In our tests it moved some heavy elements' by next to nothing, and Bi's in Bi₂Se₃ by over half.", "The remaining notes are on the crystal's structure and ground state.", "In our tests against measurement, r²SCAN bound U₂N₃ too strongly, by 0.12 to 0.15 eV per atom, though it had UN's formation energy right.", "The gap in r²SCAN is typically 20 to 30% too narrow, by our tests.", "With spin–orbit coupling a gap in r²SCAN is usually too narrow, so it needn't be nearer the real one than the gap without."], "structure": {"cell": {"a": 4.571, "c": 8.741}, "sites": [["Mg", "2a", 0, 0, 0], ["Mg", "4d", 0, 0.5, 0.25], ["U", "2b", 0, 0, 0.5], ["N", "4c", 0, 0.5, 0], ["N", "4e", 0, 0, 0.2669]], "relaxed_in": "r²SCAN", "starting_structure": "a calculated one, made by putting other elements into a structure from the Materials Project or the Crystallography Open Database and relaxing it with the learned potential PET-OMat"}, "values": {"sites": {"Mg1": {"Vzz_1e21_V_per_m2": 0.66, "asymmetry": 0.0, "isotope": "25Mg", "quadrupole_coupling_size_MHz": 3.17, "highest_NQR_line_MHz": 0.95}, "Mg2": {"Vzz_1e21_V_per_m2": -1.32, "asymmetry": 0.0, "isotope": "25Mg", "quadrupole_coupling_size_MHz": 6.36, "highest_NQR_line_MHz": 1.91}, "U": {"Vzz_1e21_V_per_m2": 26.0, "asymmetry": 0.0, "Vzz_axis": "along c (towards a neighbouring N)"}, "N1": {"Vzz_1e21_V_per_m2": 2.17, "asymmetry": 0.14, "isotope": "14N", "quadrupole_coupling_size_MHz": 1.07, "highest_NQR_line_MHz": 0.843}, "N2": {"Vzz_1e21_V_per_m2": -0.87, "asymmetry": 0.0, "isotope": "14N", "quadrupole_coupling_size_MHz": 0.428, "highest_NQR_line_MHz": 0.321}}}, "ground_state": {"method": "r²SCAN", "program": "dft", "energy_above_hull_meV_per_atom": 0, "magnetic_order": "none"}, "run_times": {"this_property": ["r²SCAN single point with electric field gradients (8 atoms, 432 k-points, 800 eV cutoff): 28 s on 4 vCPUs (Intel Xeon)."]}}